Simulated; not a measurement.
{"formula": "NaH2PO4·H2O", "space_group": "Pna2_1", "property": "electric field gradients and quadrupole couplings", "method": {"name": "r²SCAN", "program": "dft", "known_error": "In our tests on 74 crystals, 83 quadrupole couplings of various elements lay typically 10% from the measured ones, and within 25% four times in five, though small ones can be far off."}, "notes": ["The gradients are for atoms at rest. Vzz is the tensor's principal value of largest size. A coupling is the size of eQVzz/h, for the isotope's tabulated quadrupole moment Q (Stone, IAEA, INDC(NDS)-0833, 2021). A site's number counts its element's sites in the structure's order.", "Our tests had no ²H. Where water or a CH₃, NH₃ or NH₄ group turns, a measured coupling is an average, and can be far smaller.", "The remaining notes are on the crystal's structure and ground state.", "The gap in r²SCAN is typically 20 to 30% too narrow, by our tests."], "caution": "Some of these results are doubtful; see the notes after them.", "values": {"sites": {"Na": {"Vzz_1e21_V_per_m2": 0.57, "asymmetry": 0.52, "Vzz_axis": "at 89° to its shortest bond (to O)", "isotope": "23Na", "quadrupole_coupling_size_MHz": 1.43, "highest_NQR_line_MHz": 0.744}, "H1": {"Vzz_1e21_V_per_m2": 2.49, "asymmetry": 0.12, "isotope": "2H", "quadrupole_coupling_size_MHz": 0.172, "highest_NQR_line_MHz": 0.134}, "H2": {"Vzz_1e21_V_per_m2": 3.72, "asymmetry": 0.13, "isotope": "2H", "quadrupole_coupling_size_MHz": 0.257, "highest_NQR_line_MHz": 0.201}, "H3": {"Vzz_1e21_V_per_m2": 2.44, "asymmetry": 0.13, "isotope": "2H", "quadrupole_coupling_size_MHz": 0.169, "highest_NQR_line_MHz": 0.132}, "H4": {"Vzz_1e21_V_per_m2": 3.84, "asymmetry": 0.12, "isotope": "2H", "quadrupole_coupling_size_MHz": 0.265, "highest_NQR_line_MHz": 0.207}, "P": {"Vzz_1e21_V_per_m2": -4.11, "asymmetry": 0.55}, "O1": {"Vzz_1e21_V_per_m2": 8.32, "asymmetry": 0.25, "isotope": "17O", "quadrupole_coupling_size_MHz": 5.15, "highest_NQR_line_MHz": 1.53}, "O2": {"Vzz_1e21_V_per_m2": 10.9, "asymmetry": 0.98, "isotope": "17O", "quadrupole_coupling_size_MHz": 6.78, "highest_NQR_line_MHz": 1.8}, "O3": {"Vzz_1e21_V_per_m2": 11.6, "asymmetry": 0.82, "isotope": "17O", "quadrupole_coupling_size_MHz": 7.19, "highest_NQR_line_MHz": 1.96}, "O4": {"Vzz_1e21_V_per_m2": -14.4, "asymmetry": 0.78, "isotope": "17O", "quadrupole_coupling_size_MHz": 8.9, "highest_NQR_line_MHz": 2.44}, "O5": {"Vzz_1e21_V_per_m2": 7.47, "asymmetry": 0.16, "isotope": "17O", "quadrupole_coupling_size_MHz": 4.63, "highest_NQR_line_MHz": 1.38}}}, "structure": {"cell": {"a": 7.567, "b": 7.823, "c": 7.344}, "sites": [["Na", "4a", 0.0015, 0.0154, 0], ["H", "4a", 0.0521, 0.3913, 0.0197], ["H", "4a", 0.1929, 0.7323, 0.7712], ["H", "4a", 0.2128, 0.6607, 0.1347], ["H", "4a", 0.2226, 0.4086, 0.2571], ["P", "4a", 0.1251, 0.3765, 0.7354], ["O", "4a", 0.0425, 0.5462, 0.1546], ["O", "4a", 0.076, 0.2984, 0.9281], ["O", "4a", 0.1657, 0.2119, 0.6195], ["O", "4a", 0.163, 0.8534, 0.7687], ["O", "4a", 0.2202, 0.9953, 0.2471]], "relaxed_in": "r²SCAN", "starting_structure": "a calculated one from the Materials Project"}, "ground_state": {"method": "r²SCAN", "program": "dft", "energy_above_hull_meV_per_atom": 1, "magnetic_order": "none"}, "notes_on_the_results": {"notes": ["Where the asymmetry is near 1, Vzz's sign and axis say little.", "The remaining notes are on the crystal's structure and ground state.", "Learned potentials relaxed some other structures of this formula and put them higher, and DFT didn't calculate them, so one may still be lower."]}, "run_times": {"this_property": ["r²SCAN single point with electric field gradients (44 atoms, 96 k-points): 11 s on 16 vCPUs (AMD EPYC)."]}}